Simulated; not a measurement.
{"formula": "AlNS2Cl6", "space_group": "P2_1/m", "property": "band gap", "method": {"name": "HSE06, without phonons or spin–orbit coupling, but for the values that name the coupling", "program": "dft", "known_error": ""}, "notes": ["Coordinates of k are in the reciprocal axes of the conventional cell."], "values": {"band_gap_eV": 2.83, "gap_type": "direct", "valence_top_at": "zone-boundary point k = (0, 0, 0.5)", "conduction_bottom_at": "zone-boundary point k = (0, 0, 0.5)", "least_direct_gap_eV": 2.83, "band_gap_with_spin_orbit_eV": 2.82}, "structure": {"cell": {"a": 6.012, "b": 13.46, "c": 12.434, "beta": 97.53}, "sites": [["Al", "2e", 0.0121, 0.25, 0.0343], ["Al", "2e", 0.1691, 0.25, 0.518], ["N", "4f", 0.2568, 0.5564, 0.7572], ["S", "4f", 0.2451, 0.0206, 0.8472], ["S", "4f", 0.3638, 0.6002, 0.662], ["Cl", "2e", 0.047, 0.25, 0.3467], ["Cl", "2e", 0.5285, 0.25, 0.5361], ["Cl", "2e", 0.6901, 0.25, 0.0876], ["Cl", "2e", 0.9696, 0.25, 0.8592], ["Cl", "4f", 0.0543, 0.1177, 0.5886], ["Cl", "4f", 0.1849, 0.1154, 0.0902], ["Cl", "4f", 0.3684, 0.0179, 0.3659], ["Cl", "4f", 0.4974, 0.6172, 0.1487]], "relaxed_in": "r²SCAN+rVV10", "starting_structure": "a measured one from the Crystallography Open Database"}, "ground_state": {"method": "r²SCAN+rVV10", "program": "dft", "energy_above_hull_meV_per_atom": 58, "band_gap_eV": 2.05, "magnetic_order": "none"}, "notes_on_the_results": {"notes": ["The conduction bands are as low at Γ, to within 0.01 eV.", "The gap with spin–orbit coupling is HSE06's, less the 0.01 eV that the coupling takes from the gap in r²SCAN on this structure.", "The remaining notes are on the crystal's structure and ground state.", "Its volume ends 6% smaller than in the measured structure from which it began. The calculation leaves out thermal and zero-point expansion."]}, "run_times": {"this_property": ["HSE06 single point with band energies (40 atoms, 6 k-points, bands at 8 k-points): 71 s on 32 vCPUs (Intel Xeon).", "r²SCAN single point, 2 runs (40 atoms): 13 s (40 k-points) and 16 s (12 k-points) on 16 vCPUs.", "r²SCAN single point with band energies, 3 runs (40 atoms, 12 k-points): from 24 s (bands at 51 k-points) to 80 s (bands at 79 k-points) on 16 vCPUs, summing to 2.9 min.", "r²SCAN+SOC single point with band energies (40 atoms, 12 k-points, with a search for the band edges over many further k-points): 25 s on 16 vCPUs (AMD EPYC).", "Together these used 98 vCPU-minutes.", "Of these, the runs added for a study of the band edges with spin–orbit coupling (methods run: r²SCAN, r²SCAN+SOC) used 60 vCPU-minutes.", "A calculation may also rest on runs that weren't added for it."]}}